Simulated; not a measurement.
{"formula": "CrTc2O8", "space_group": "C2/m", "property": "relaxed structure and formation energy", "method": {"name": "r²SCAN+rVV10", "program": "dft", "known_error": "On layered crystals in our tests, it missed measured formation enthalpies by 0.08 eV per atom and volumes by 1.9% on average. Its competing phases and elements may have used any of our builds. Put on one zero, their energies agreed within 0.13 meV per atom in nine of ten, but about one magnetic run in fifty ended in another state."}, "notes": ["A learned potential took the relaxation's first steps, and DFT finished it. No distortion of lower symmetry was looked for, except any that an order of spins or orbitals brings, so the crystal may be unstable against one.", "The hull is built from a list of measured and predicted phases of these elements, in the same method. Most of those were relaxed by a learned potential and then loosely by DFT, which in a few left the potential's cell as it was.", "In our tests the cohesive energies of 22 transition metals missed by 0.4 eV per atom on average, and a compound carries its elements' errors in proportion.", "The density takes Tc's mass number as 98.", "The states at the Fermi level are averaged over about 0.1 eV.", "A label such as O1 counts that element's sites, in the structure's order.", "Technetium has no stable isotope, so this crystal is radioactive.", "Without a U, r²SCAN+rVV10 can turn an insulating oxide or halide with moments into a metal.", "r²SCAN+rVV10 can give a metal moments that are too large, or that the real one lacks, and can choose the wrong order."], "caution": "Some of these results are doubtful; see the notes after them.", "values": {"formation_energy_eV_per_atom": -1.656, "energy_above_hull_meV_per_atom": 40, "cohesive_energy_eV_per_atom": 5.28, "band_gap_eV": 0.0, "states_at_fermi_level_per_eV_per_atom": 0.22, "unenhanced_sommerfeld_coefficient_mJ_per_K2_per_mol_of_atoms": 0.53, "density_g_per_cm3": 4.24, "volume_Å3_per_atom": 13.38, "magnetic_order": "antiferromagnetic", "kind_of_order_is_decided_in_this_method": true, "net_moment_μB_per_formula_unit": 0.0, "dimensions_of_bonding": 2, "is_polar": false, "nearest_neighbours_Å": {"Tc–O": 1.69, "Cr–O": 1.93}, "neighbours": {"Cr": "6 O (4 at 1.93 and 2 at 1.95 Å) [CrO₆ octahedron]", "Tc": "4 O (1 at 1.69 and 3 at 1.75 Å) [TcO₄ tetrahedron]", "O1": "1 Tc at 1.75 Å and 1 Cr at 1.95 Å (Tc–O–Cr 138°)", "O2": "1 Tc at 1.69 Å", "O3": "1 Tc at 1.75 Å and 1 Cr at 1.93 Å (Tc–O–Cr 168°)"}, "shortest_distances_of_other_pairs_Å": {"Cr–Tc": 3.45, "Tc–Tc": 3.9}, "lowest_mixture_of_other_formulas": [{"formula": "Tc2O7", "space_group": "Pbca", "share_of_atoms": 0.482, "formation_energy_eV_per_atom": -1.387, "structure_is_from": "the Materials Project"}, {"formula": "Cr2TcO6", "space_group": "P4_2/mnm", "share_of_atoms": 0.409, "formation_energy_eV_per_atom": -2.103, "structure_is_from": "our own calculations"}, {"formula": "Tc18O49", "space_group": "P2/m", "share_of_atoms": 0.109, "formation_energy_eV_per_atom": -1.538, "structure_is_by_analogy": true}], "energy_above_that_mixture_meV_per_atom": 40}, "structure": {"cell": {"a": 9.36, "b": 5.662, "c": 5.556, "beta": 90.13}, "sites": [["Cr", "2a", 0, 0, 0], ["Tc", "4i", 0.3249, 0, 0.2942], ["O", "4i", 0.1389, 0, 0.2619], ["O", "4i", 0.3613, 0, 0.5928], ["O", "8j", 0.1083, 0.2441, 0.8411]], "relaxed_in": "r²SCAN+rVV10", "before_relaxation": {"source": "a guess, made by putting other elements into another crystal's structure, and relaxing or resizing it with learned potentials", "space_group": "P-3m1", "cell": {"a": 5.524, "c": 6.468}, "sites": [["Cr", "1a", 0, 0, 0], ["Tc", "2d", "1/3", "2/3", 0.2698], ["O", "2d", "1/3", "2/3", 0.5307], ["O", "6i", 0.1641, 0.8359, 0.1738]]}}, "notes_on_the_results": {"notes": ["The crystal's relaxation began in space group P-3m1 with 11 atoms in the primitive cell, and didn't keep that symmetry.", "Through its 6 O, Cr shares corners with 6 Tc. Through its 4 O, Tc shares corners with 3 Cr.", "The strongest bonds, judged by their lengths, form layers, and the shortest contact between those is O–O at 2.80 Å.", "The formation energy is relative to antiferromagnetic bcc Cr, hcp Tc and O₂ molecules.", "Another structure of this formula, one built by analogy with a form of VTc₂O₈, in space group P-3m1, lies 4 meV per atom above the crystal, which counts as a tie, and its volume is about 8% larger.", "Against the structure on which the magnetic orders were first compared, the lowest one's relaxation strains the crystal by up to 3.3% and shifts atoms by up to 0.12 Å.", "The starting structure's symmetry leaves electrons in a partly filled degenerate level, so strains that split it were tried too, and led to this state.", "Its Fermi level lies about 0.7 eV above a gap of about 0.9 eV, with 2 electrons between them for every 22 atoms."]}, "run_times": {"relaxation_and_ground_state": ["The learned potential PET-OMat, first guess at the structure, which DFT may not use (11 atoms): 11 s on 4 vCPUs (Intel Xeon).", "r²SCAN+rVV10 single point, 14 runs (11 atoms): from 6 s (135 k-points, light settings) to 17 s (5×5×5 k-mesh, spin-polarised, light settings) on 4 vCPUs, summing to 2.6 min.", "r²SCAN+rVV10 single point, 26 runs (spin-polarised, light settings): from 5 s (11 atoms, 5×5×5 k-mesh) to 20 s (44 atoms, 72 k-points) on 16 vCPUs, summing to 3.2 min.", "r²SCAN+rVV10 relaxation, 10 runs (spin-polarised): from 10 s (11 atoms, 336 k-points, 3 steps) to 40 s (22 atoms, 144 k-points, 11 steps) on 16 vCPUs (AMD EPYC), summing to 3.5 min.", "r²SCAN+rVV10 single point with band energies (22 atoms, 360 k-points, bands at 222 k-points, spin-polarised): 49 s on 16 vCPUs (AMD EPYC).", "Together these used 2.2 vCPU-hours."]}}